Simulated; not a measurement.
{"formula": "DyAs", "space_group": "Fm-3m", "property": "relaxed structure and ground state", "method": {"name": "r²SCAN+D3", "program": "our DFT code", "in_general": "The crystal is relaxed with density functional theory in our DFT code, a plane-wave PAW code, using r²SCAN+D3, with spin. That is r²SCAN, a meta-GGA functional, with the D3(BJ) correction for dispersion forces. DFT starts from a learned potential's guess (PET-MAD or PET-OMat) where that lies near the starting structure, and from the starting structure too where the guess goes far. A few collinear magnetic orders are tried wherever a moment survives, and the relaxation keeps the starting symmetry unless such an order lowers it. All this is at 0 K, for perfectly ordered crystals, without zero-point energy, spin–orbit coupling or a Hubbard U. D3 adds an attraction between pairs of atoms, whose strength goes by their elements and their numbers of neighbours. It is used with Becke–Johnson damping and without its three-body term. D4 has one, but its pair terms differ too, since they depend on charges and have other fitted numbers. In the binding between layers, chains or molecules, that difference outweighed the triples in about half of 38 crystals that we compared. For some elements the pairs' strength can change abruptly with the number of neighbours, which put steps of up to 75 meV per atom in the energies of their measured crystals as we scaled the cells. Such steps turned up with Cr, Mn, Fe, Co, Ni, Ge, Mo, Tc, Ru, Pd, In, Sn, W, Re, Tl and Pb, though seldom with some of them.", "caveats": ["Holding 4f in the core leaves false steps in formation energy. Beyond La's own error against measurement, our sesquioxides in plain r²SCAN are bound too weakly by 0.4 eV for each Pr, 0.25 for Nd and 0.1 for Sm, and too strongly by up to 0.1 for Tb to Er and 0.2 for Tm.", "The steps are smaller in alloys. The energy above competing phases mostly cancels these steps. A frozen 4f shell overstates the lanthanides' contraction. In our r²SCAN tests against measured cells, insulators' volumes were typically 2% too large with Pr or Nd and 1 to 2% too small with Dy to Tm, against 0.5% too large with Y, La or Lu.", "Our PAW files hold the 4f electrons of Dy in the core, as those of a trivalent ion, so its 4f moments and levels are left out unless a method treats that shell by name."]}, "notes": ["Dy is calculated as trivalent, with its 4f electrons held in the core, so their moment and levels are left out. Its PAW file is pslibrary's, regenerated by Quantum ESPRESSO 7.5's atomic code with an added f projector that was set by agreement with VASP.", "Holding 4f in the core leaves false steps in formation energy. Beyond La's own error against measurement, our sesquioxides in plain r²SCAN are bound too weakly by 0.4 eV for each Pr, 0.25 for Nd and 0.1 for Sm, and too strongly by up to 0.1 for Tb to Er and 0.2 for Tm. Gd's and Lu's, with 4f in the valence, are 0.15 and 0.2 too weak on that scale. The steps are smaller in alloys. The energy above competing phases mostly cancels these steps. A frozen 4f shell overstates the lanthanides' contraction. In our r²SCAN tests against measured cells, insulators' volumes were typically 2% too large with Pr or Nd and 1 to 2% too small with Dy to Tm, against 0.5% too large with Y, La or Lu."], "values": {"volume_Å3_per_atom": 24.01, "density_g_per_cm3": 8.21, "formation_energy_eV_per_atom": -1.84, "band_gap_eV": 0.0, "magnetic_order_without_4f_moments": "none"}, "structure": {"cell": {"a": 5.77}, "sites": [["Dy", "4a", 0, 0, 0], ["As", "4b", 0.5, 0.5, 0.5]], "relaxed_in": "r²SCAN+D3", "starting_structure": "a measured one from the Crystallography Open Database", "before_relaxation": {"space_group": "Fm-3m", "cell": {"a": 5.78}, "sites": [["Dy", "4a", 0, 0, 0], ["As", "4b", 0.5, 0.5, 0.5]]}}, "measured": ["Measured at an unlisted temperature: a = 5.780 Å (Wyckoff, Crystal Structures, volume 1, 1963; COD 9008623). The relaxed volume is 0.5% smaller."], "notes_on_the_results": {"notes": ["Relaxed DyAs: space group Fm-3m, 2 atoms in the primitive cell, 24.01 Å³ per atom, 8.21 g/cm³", "Neighbours: Dy has 6 As at 2.88 Å [DyAs₆ octahedron]. As has 6 Dy at 2.88 Å.", "Formation energy: −1.840 eV per atom, from hcp Dy (space group P6_3/mmc, with weak ferromagnetic 5d moments in r²SCAN+D3) and grey As (space group R-3m).", "Magnetism: no moments. No lower state came from starting with parallel spins. Dy's 4f moment is left out, since its 4f electrons are held in the core.", "Band gap (r²SCAN+D3): none, so it is a metal. Its electrons could fill whole bands, but these overlap the next by at least 0.79 eV. The density of states at the Fermi level, averaged over about 0.1 eV, is 0.08 per eV per atom."]}, "run_times": {"this_calculation": ["Our DFT code, r²SCAN+D3 single point, 4 runs (2 atoms): from 2 s (10×10×10 k-mesh, light settings) to 8 s (10×10×10 k-mesh, spin-polarised, light settings) on 4 vCPUs (Intel Xeon), summing to 23 s.", "Our DFT code, r²SCAN+D3 relaxation, 2 runs (2 atoms, 4 steps): 9 s (12×12×12 k-mesh) and 25 s (16×16×16 k-mesh) on 4 vCPUs (Intel Xeon).", "Our DFT code, r²SCAN+D3 single point with band energies (2 atoms, 1,024 k-points, bands at 145 k-points): 6 s on 4 vCPUs (Intel Xeon).", "s-dftd3, D3 dispersion energies at several volumes (2 atoms): 1 s on 4 vCPUs (Intel Xeon).", "Together these used 4.3 vCPU-minutes."]}}